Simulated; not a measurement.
{"material": "amorphous Hf₅₈Cu₄₂", "nominal_atomic_percent": {"Cu": 42.0, "Hf": 58.0}, "how_its_cells_were_made": "The learned potential PET-MAD-S 1.6 cooled 6 melts of about 100 atoms (starting temperature 2100 to 2500 K) at 17 to 20 K/ps, with its pressure corrected to DFT's, to 45% of their starting temperature, and then to 300 K in a few ps. VASP, in r²SCAN at one k-point, without spin, then relaxed each glass's atoms and volume at 0 K. So fast a quench leaves more disorder than a real glass has, and the composition may really crystallise or unmix.", "cell": "Number 3 of 6. One cell's values scatter about the glass's.", "atoms_in_the_cell": {"Cu": 42, "Hf": 58}, "structure": {"method": "A learned potential's quench, relaxed in r²SCAN by VASP.", "cubic_cell_side_angstrom": 12.092, "positions_angstrom": {"Cu": [[2.37, 3.32, 7.74], [9.61, 7.77, 10.35], [3.54, 3.0, 2.82], [8.71, 3.31, 3.08], [1.09, 10.3, 1.74], [7.58, 10.64, 1.4], [10.92, 10.56, 0.95], [1.31, 4.36, 9.83], [7.04, 0.89, 0.36], [5.79, 10.95, 11.71], [11.45, 5.93, 10.22], [0.68, 1.95, 9.16], [3.46, 4.97, 10.77], [11.06, 10.47, 10.58], [5.77, 5.59, 9.71], [4.68, 5.47, 5.76], [10.59, 3.73, 8.97], [11.49, 11.06, 6.57], [8.02, 11.99, 8.33], [1.91, 10.45, 6.18], [3.43, 10.57, 0.84], [6.88, 6.63, 11.62], [12.09, 8.46, 9.35], [9.32, 0.2, 1.27], [5.05, 0.97, 3.91], [7.03, 9.0, 11.09], [10.93, 9.11, 5.16], [10.62, 0.74, 11.38], [3.0, 0.28, 5.09], [1.13, 8.82, 4.02], [1.95, 7.02, 10.49], [7.05, 5.94, 4.54], [4.47, 10.33, 6.22], [7.57, 7.98, 3.11], [2.06, 5.01, 5.96], [7.33, 9.96, 6.94], [0.35, 8.71, 6.96], [1.78, 9.5, 11.11], [8.53, 1.88, 10.12], [9.38, 6.45, 3.31], [5.43, 11.58, 2.09], [5.03, 4.74, 3.52]], "Hf": [[11.78, 6.5, 5.28], [3.57, 10.04, 3.72], [3.77, 5.82, 8.17], [11.88, 3.78, 6.77], [5.81, 10.23, 8.92], [5.44, 7.99, 6.67], [0.84, 11.14, 8.87], [7.05, 5.41, 7.24], [9.39, 4.76, 5.4], [2.88, 8.95, 8.43], [7.45, 7.69, 8.86], [11.74, 8.25, 11.86], [3.24, 2.36, 10.01], [3.61, 0.26, 7.78], [5.96, 0.96, 9.73], [2.52, 0.55, 2.48], [0.32, 11.34, 4.06], [6.67, 10.11, 4.28], [10.42, 1.89, 4.82], [3.56, 11.22, 10.39], [6.75, 3.26, 5.1], [2.02, 2.98, 0.73], [8.79, 2.82, 0.52], [4.39, 1.2, 0.32], [7.78, 0.67, 3.36], [2.67, 7.66, 5.7], [11.51, 3.24, 11.33], [6.05, 2.81, 2.17], [3.71, 2.86, 5.48], [7.39, 5.4, 1.78], [2.55, 8.07, 1.48], [4.44, 7.91, 10.8], [8.55, 2.61, 7.4], [11.54, 7.5, 2.47], [10.1, 6.44, 7.88], [1.1, 0.22, 11.75], [8.54, 7.89, 5.72], [5.97, 3.62, 11.39], [8.44, 4.75, 9.99], [8.53, 11.18, 10.9], [0.94, 1.11, 6.59], [9.05, 11.54, 5.82], [9.61, 10.16, 3.22], [4.95, 7.33, 3.68], [9.98, 5.69, 0.36], [1.07, 2.72, 4.11], [1.01, 6.39, 8.06], [1.05, 5.66, 0.54], [5.53, 8.87, 1.37], [2.26, 5.55, 3.39], [5.45, 3.13, 7.98], [11.63, 1.41, 1.89], [8.8, 8.31, 0.82], [4.31, 5.62, 1.04], [9.8, 9.63, 8.23], [6.15, 0.55, 6.32], [10.47, 0.67, 8.62], [11.17, 4.38, 2.75]]}}, "density": {"method": "The volume that VASP's r²SCAN gave after the learned potential's quench.", "known_error": "Against 31 measured amorphous metals it was 3% high on average, and its root-mean-square error in a change was 9%.", "g_per_cm3": 12.2}, "resistivity": {"method": "Calculated by the Kubo–Greenwood formula, in r²SCAN without spin, by our plane-wave PAW DFT code, at 500 eV on a shifted 3×3×3 mesh. The formula's delta function is broadened to a half-width of 0.1 eV at 1/e of its height. The conductivity is averaged over the axes. The structure is VASP's relaxed one, with no thermal motion, so the temperature enters only by the Fermi function. Spin–orbit coupling, localisation beyond the cell, and a real sample's impurities, voids and surfaces are left out.", "known_error": "It narrowly missed our bar on 93 measured amorphous metals with under 40% of Mn, Fe and Co. It was about 10% low on average, and the root-mean-square error of the logarithm was 26% (32% among films), against 53% for one constant. By a split made afterwards, the 71 that are based on transition metals give 21% against 28%, with 83% of clearly different pairs in the right order, where our bar is 85%. All ten that measure over 300 µΩ cm came out at 0.4 to 0.7 of that. Only one of the 93 held nitrogen, and none was a boride or phosphide of an early transition metal.", "cautions": ["Some of these results are doubtful; see the notes after them."], "at_300_k_microohm_cm": 191.0, "at_other_broadenings_microohm_cm": {"0.05 eV": 207.0, "0.2 eV": 176.0, "0.4 eV": 168.0}, "notes_on_the_results": {"cautions": ["In this cell, the program found no broadening at which the conductivity is level at 300 K.", "Among the checked alloys that were calculated at 100 to 200 µΩ cm, one constant did as well as this method (22%), so a small difference from another such alloy may not be real."]}}, "density_of_states": {"method": "Our sums over the same levels, in r²SCAN without spin, by our plane-wave PAW DFT code, each broadened by exp(−x²/s²) with s = 0.15 eV, and counting both spins.", "known_error": "It wasn't checked against measurements. A measured Sommerfeld coefficient is larger than the bare one, by the electrons' coupling to vibrations and spins.", "at_the_fermi_level_per_ev_and_atom": 0.76}, "run_times": ["r²SCAN ground state and Kubo–Greenwood sums in our DFT code (100 atoms): 693 s on 16 vCPUs (AMD EPYC)."]}